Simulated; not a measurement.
{"formula": "Bi2S3", "space_group": "R-3c", "property": "infrared spectrum", "method": {"name": "r²SCAN+rVV10, from the harmonic vibrations at Γ and the Born charges, with the response to a field in r²SCAN", "program": "dft", "known_error": "In our tests of r²SCAN on 200 measured infrared and Raman lines of 41 crystals, half of the frequencies were within 1.6% and nine in ten within 7%, soft ones worst, but no intensity was compared with a measurement."}, "notes": ["By symmetry, the optical modes are 2A1g + 5Eg, seen in Raman spectra alone; 2A2u + 4Eu, seen in infrared spectra alone; and 2A1u + 3A2g, seen in neither.", "Only a few kinds of bond are examined in naming a mode's motion, so it may also stretch others.", "The lines are at their harmonic, transverse frequencies. Stability away from Γ wasn't calculated. Intensities are areas, averaged over directions and for a mole of the formula as it's written. A relative one has the largest as 100, and is null where symmetry forbids the line. Brackets give the direction of the field that is absorbed. Only the main shares of the kinetic energy are given.", "The values leave out spin–orbit coupling.", "The remaining notes are on the crystal's structure and ground state.", "Without spin–orbit coupling, the gap in r²SCAN+rVV10 of a compound of Pb, Bi or Po can be far wider than the real one, as it is in PbTe and Bi₂Te₃.", "With spin–orbit coupling a gap in r²SCAN+rVV10 is usually too narrow, so it needn't be nearer the real one than the gap without."], "structure": {"cell": {"a": 7.13, "c": 18.655}, "sites": [["Bi", "12c", 0, 0, 0.1493], ["S", "18e", 0.2929, 0, 0.25]], "relaxed_in": "r²SCAN+rVV10", "starting_structure": "a calculated one from the Open Quantum Materials Database"}, "values": {"infrared_active_lines": 6, "strongest_line_cm-1": 136, "its_intensity_km_per_mol": 2803, "total_intensity_km_per_mol": 5684, "highest_polar_longitudinal_frequency_cm-1": 275, "lines": [{"frequency_cm-1": 44, "symmetry": "Eg", "relative_intensity": null, "raman_active": true, "kinetic_energy": "Bi 99%"}, {"frequency_cm-1": 45, "symmetry": "A2g", "relative_intensity": null, "raman_active": false, "kinetic_energy": "Bi 93%"}, {"frequency_cm-1": 51, "symmetry": "Eu (⊥ c)", "relative_intensity": 20, "raman_active": false, "kinetic_energy": "Bi 90%"}, {"frequency_cm-1": 65, "symmetry": "A1g", "relative_intensity": null, "raman_active": true, "kinetic_energy": "Bi 99%"}, {"frequency_cm-1": 104, "symmetry": "Eg", "relative_intensity": null, "raman_active": true, "kinetic_energy": "Bi 61%, S 39%"}, {"frequency_cm-1": 108, "symmetry": "A2u (∥ c)", "relative_intensity": 67, "raman_active": false, "kinetic_energy": "S 82%, Bi 18%", "motion": "stretches Bi–S"}, {"frequency_cm-1": 125, "symmetry": "A2g", "relative_intensity": null, "raman_active": false, "kinetic_energy": "S 94%"}, {"frequency_cm-1": 126, "symmetry": "A1u", "relative_intensity": null, "raman_active": false, "kinetic_energy": "Bi 99%"}, {"frequency_cm-1": 127, "symmetry": "Eg", "relative_intensity": null, "raman_active": true, "kinetic_energy": "S 62%, Bi 38%"}, {"frequency_cm-1": 136, "symmetry": "Eu (⊥ c)", "relative_intensity": 100, "raman_active": false, "kinetic_energy": "S 86%", "motion": "stretches Bi–S"}, {"frequency_cm-1": 148, "symmetry": "Eu (⊥ c)", "relative_intensity": 11, "raman_active": false, "kinetic_energy": "S 87%"}, {"frequency_cm-1": 155, "symmetry": "A2u (∥ c)", "relative_intensity": 4, "raman_active": false, "kinetic_energy": "S 99%"}, {"frequency_cm-1": 178, "symmetry": "A1g", "relative_intensity": null, "raman_active": true, "kinetic_energy": "S 99%", "motion": "stretches Bi–S"}, {"frequency_cm-1": 182, "symmetry": "Eg", "relative_intensity": null, "raman_active": true, "kinetic_energy": "S 99%", "motion": "stretches Bi–S"}, {"frequency_cm-1": 251, "symmetry": "Eg", "relative_intensity": null, "raman_active": true, "kinetic_energy": "S 100%", "motion": "stretches Bi–S"}, {"frequency_cm-1": 251, "symmetry": "Eu (⊥ c)", "relative_intensity": 0, "raman_active": false, "kinetic_energy": "S 100%", "motion": "stretches Bi–S"}, {"frequency_cm-1": 282, "symmetry": "A1u", "relative_intensity": null, "raman_active": false, "kinetic_energy": "S 99%", "motion": "stretches Bi–S"}, {"frequency_cm-1": 294, "symmetry": "A2g", "relative_intensity": null, "raman_active": false, "kinetic_energy": "S 100%", "motion": "stretches Bi–S"}]}, "ground_state": {"method": "r²SCAN+rVV10", "program": "dft", "energy_above_hull_meV_per_atom": 62, "magnetic_order": "none"}, "notes_on_the_results": {"notes": ["The Born charges, as means over directions and each element's atoms, are 5.65 for Bi and −3.77 for S. A line's dipole needn't follow from the mean Born charges, since their principal values run from −5.26 to −1.24 for S.", "The remaining notes are on the crystal's structure and ground state.", "The crystal lies 62 meV per atom above another structure of this formula, a measured one (COD 9003474) in space group Pnma."]}, "run_times": {"this_property": ["r²SCAN+rVV10 finite-difference Γ-point phonons with their ground state (10 atoms, 4×4×4 k-mesh): 37 s on 16 vCPUs (Intel Xeon).", "r²SCAN DFPT permittivity and Born charges with their ground state (10 atoms, 4×4×4 k-mesh, 6×6×6 k-mesh for the density and further k-points of its own for the field's response): 25 s on 16 vCPUs (Intel Xeon).", "Together these used 17 vCPU-minutes."]}}